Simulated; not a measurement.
{"formula": "Ga5P3Te2S", "space_group": "Pmm2", "property": "electronic permittivity and Born charges", "method": {"name": "HSE06 perturbation theory, with the ions held, on the structure from r²SCAN", "program": "dft", "known_error": "In our tests of HSE06 on 19 crystals without moments, the electronic permittivity was typically 2% from the measured one, and at worst 35% too low."}, "notes": ["The indices and the reflectance, at normal incidence, hold well below the gap and above the vibrations, and the polarisability is by Clausius and Mossotti's relation. A single permittivity is a mean over directions, and the single index and the reflectance follow from the mean electronic permittivity. The principal indices are listed lowest first, and the birefringence is their spread.", "Tensors have x along a and y in the plane of a and b, and a Born tensor is that of the atom at its site's listed position, with a row for each direction of the field. An element's sites are numbered in the structure's order.", "The structure's stability wasn't tested in HSE06.", "The values leave out spin–orbit coupling."], "caution": "Some of these results are doubtful; see the notes after them.", "structure": {"cell": {"a": 3.966, "b": 11.694, "c": 5.599}, "sites": [["Ga", "1a", 0, 0, 0], ["Ga", "2g", 0, 0.3396, 0.0405], ["Ga", "2h", 0.5, 0.1565, 0.4978], ["P", "1c", 0.5, 0, 0.7597], ["P", "2g", 0, 0.1634, 0.2579], ["Te", "2h", 0.5, 0.3485, 0.7338], ["S", "1b", 0, 0.5, 0.2634]], "relaxed_in": "r²SCAN", "starting_structure": "a calculated one, made by putting other elements into a structure from the Materials Project or the Crystallography Open Database and relaxing it with the learned potential PET-OMat"}, "values": {"electronic_permittivity": 8.61, "refractive_index": 2.93, "principal_refractive_indices": [2.897, 2.949, 2.954], "birefringence": 0.057, "reflectance_below_the_gap": 0.242, "electronic_polarisability_Å3_per_formula_unit": 44.5, "electronic_permittivity_tensor": [[8.73, 0, 0], [0, 8.7, 0], [0, 0, 8.39]], "born_charges_e": [{"site": "Ga1", "mean": 2.22, "tensor": [[2.31, 0, 0], [0, 2.1, 0], [0, 0, 2.25]]}, {"site": "Ga2", "mean": 2.62, "tensor": [[2.71, 0, 0], [0, 2.85, 0.58], [0, -0.6, 2.3]]}, {"site": "Ga3", "mean": 2.22, "tensor": [[2.3, 0, 0], [0, 2.03, -0.05], [0, 0.06, 2.34]]}, {"site": "P1", "mean": -2.3, "tensor": [[-2.34, 0, 0], [0, -2.1, 0], [0, 0, -2.46]]}, {"site": "P2", "mean": -2.16, "tensor": [[-2.31, 0, 0], [0, -2.14, -0.09], [0, 0.09, -2.02]]}, {"site": "Te", "mean": -1.52, "tensor": [[-2.09, 0, 0], [0, -0.92, -0.93], [0, -0.34, -1.55]]}, {"site": "S", "mean": -2.26, "tensor": [[-1.18, 0, 0], [0, -3.65, 0], [0, 0, -1.94]]}]}, "ground_state": {"method": "r²SCAN", "program": "dft", "energy_above_hull_meV_per_atom": 46, "magnetic_order": "none"}, "notes_on_the_results": {"notes": ["Those differ slightly, which adds to the error of any difference between the runs, and can by itself fail a check.", "The field's first k-mesh was too coarse, so HSE06's response is from a finer one.", "Where the gap without exact exchange is narrow or closed, as it is here, HSE06's electronic permittivity can be far off.", "The remaining notes are on the crystal's structure and ground state.", "Without spin–orbit coupling, a narrow gap in r²SCAN of a compound of Sb, Te, Hg or Tl can be too wide as well as too narrow."]}, "run_times": {"this_property": ["HSE06 single point (11 atoms, 32 k-points): 13 s on 16 vCPUs (AMD EPYC).", "HSE06 DFPT permittivity and Born charges with their ground state (11 atoms, 32 k-points): 17 min on 32 vCPUs (Intel Xeon).", "r²SCAN DFPT permittivity and Born charges with their ground state (11 atoms, 32 k-points): 50 s on 16 vCPUs (AMD EPYC).", "r²SCAN DFPT permittivity and Born charges with their ground state (11 atoms, 100 k-points, 650-point k-mesh for the density and further k-points of its own for the field's response): 2.0 min on 16 vCPUs (AMD EPYC).", "HSE06 DFPT permittivity and Born charges with their ground state (11 atoms, 150 k-points, further k-points of its own for the field's response): 5.7 min on 32 vCPUs (AMD EPYC).", "Together these used 13 vCPU-hours."]}}